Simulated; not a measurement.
{"formula": "PbGdF5", "space_group": "C2/c", "property": "refractive index and optical absorption", "method": {"name": "r²SCAN by independent particles, moved to HSE06's gap, without excitons, local fields, phonons or spin–orbit coupling", "program": "dft", "known_error": "We have no test on magnets, and in our tests on 54 other crystals with direct gaps over 1.2 eV, it missed the refractive index measured below the gap by 3% on average."}, "notes": ["In a magnet one shift for all transitions is crude, and those within an ion's own shell, which colour many such crystals, are missing. If p, d or f levels of Pb form a band edge, spin–orbit coupling mixes them, which can shrink the spread between polarisations. r²SCAN misplaces the f levels of Gd, so the transitions from or to them are unreliable.", "Spin–orbit coupling, which is left out, narrows the band gap by an estimated 0.51 eV, and may move the onsets by as much.", "The onsets share the error of HSE06's gap. In our tests on ten halides of Tl or Pb, HSE06 without spin–orbit coupling missed the measured gap by 0.3 eV on average, either way.", "Coordinates of k are in the reciprocal axes of the conventional cell.", "The remaining notes are on the crystal's structure and ground state.", "Without spin–orbit coupling, the gap in r²SCAN of a halide of Tl or Pb is typically about 10% too narrow.", "With spin–orbit coupling a gap in r²SCAN is usually too narrow, so it needn't be nearer the real one than the gap without.", "r²SCAN can choose the wrong magnetic order, or give one to a crystal that really has none."], "caution": "The crystal's structure or ground state is in some doubt; see the notes after the results.", "values": {"refractive_index_at_long_wavelengths": 1.72, "electronic_permittivity": 2.95, "refractive_index_at_589_nm": 1.74, "refractive_index_at_589_nm_by_polarisation": {"at 40° from a": 1.73, "along b": 1.74, "at 43° from c": 1.75}, "birefringence_at_long_wavelengths": 0.02, "birefringence_at_589_nm": 0.021, "abbe_number": 52, "onset_of_direct_absorption_at_1_per_μm_eV": 6.72, "onset_above_band_gap_eV": 0.19, "onset_of_direct_absorption_at_10_per_μm_eV": 6.93, "direct_absorption_at_589_nm_per_μm": 0, "efficiency_of_an_ideal_solar_cell_0.5_μm_thick_by_direct_absorption_percent": 0.0}, "structure": {"cell": {"a": 4.341, "b": 15.986, "c": 5.815, "beta": 93.09}, "sites": [["Pb", "4e", 0, 0.1786, 0.25], ["Gd", "4e", 0, 0.4243, 0.25], ["F", "4e", 0, 0.8754, 0.25], ["F", "8f", 0.0074, 0.3088, 0.0021], ["F", "8f", 0.2335, 0.4614, 0.601]], "relaxed_in": "r²SCAN", "starting_structure": "a calculated one, made by putting other elements into a structure from the Materials Project or the Crystallography Open Database and relaxing it with the learned potential PET-OMat"}, "ground_state": {"method": "r²SCAN", "program": "dft", "energy_above_hull_meV_per_atom": 10, "magnetic_order": "ferromagnetic", "kind_of_order_is_decided_in_this_method": false}, "notes_on_the_results": {"notes": ["Every transition is moved up by 1.01 eV, which makes the least direct gap 6.69 eV, as in HSE06. The band gap in HSE06 is 6.53 eV, and without phonons nothing is absorbed between the two.", "The transition across r²SCAN's least direct gap, at a point near k = (0.04, 1, 0.34), is allowed: its Kane energy 2|p|²/m is 1.50 eV, as a mean over polarisations.", "Some polarisation reaches 1 per μm at 6.69 eV, and at 6.90 eV all of them do, a spread of 0.20 eV. The first polarisation lies perpendicular to the ab plane and the last perpendicular to the bc plane, 86° apart.", "Up to 14 eV, the mean ε₂, smoothed by 0.1 eV, has peaks of 2.7 at 7.5 eV and 4.1 at 9.2 eV.", "The remaining notes are on the crystal's structure and ground state.", "The magnetic order is undecided, since the lowest states are too close to rank with confidence.", "The gap depends on the order: in r²SCAN and on the same k-points, another state, with opposed spins and no net moment, has a gap that is 0.06 eV wider."]}, "run_times": {"this_property": ["HSE06 single point with band energies (14 atoms, 36 k-points, bands at 8 k-points, spin-polarised): 27 s on 16 vCPUs (AMD EPYC).", "r²SCAN single point with independent-particle optics (14 atoms, 216 k-points, 108-point k-mesh for the optics, 145 bands, k·p interpolation between the k-points, spin-polarised): 35 s on 16 vCPUs (AMD EPYC).", "r²SCAN single point with independent-particle optics (14 atoms, 216 k-points, 1 k-point for the optics, 54 empty bands, spin-polarised): 55 s on 16 vCPUs (Intel Xeon).", "Together these used 31 vCPU-minutes."]}}